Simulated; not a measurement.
{"material": "amorphous Sb₃₉As₁₈Te₄₃", "family": "selector and phase-change alloys", "design": {"base": "Te", "second": "As", "second_percent": 18, "third": "Sb", "third_percent": 39, "fourth": null, "fourth_percent": 0}, "nominal_atomic_percent": {"As": 18.0, "Sb": 39.0, "Te": 43.0}, "method": "One cell of this glass, which learned potentials quenched from the melt and DFT then relaxed. One cell's values scatter about the glass's. The melts were cooled under a load, which was chosen to bring six trial glasses near their measured densities. So fast a quench leaves more disorder than a real glass has, and the composition may really crystallise or unmix. VASP then calculated the cells in r²SCAN+rVV10 at one k-point, without spin. A cell counts as relaxed if no force is over 0.15 eV/Å. A learned potential proposes how the ions follow a strain or a field, and directions in which it slides are pinned. That can leave one cell's modulus a fifth too high. The moduli are Voigt's averages, an upper bound. Neighbours are counted within 0.4 Å of the sum of their covalent radii but not across four-membered rings, and their means are over the atoms. The mean bond length averages each kind of bond's median. The formation energy is from the elements' crystals and molecules, whose runs had their own cutoff and k-meshes, with no correction. The electrons' responses are plain r²SCAN's. The spectrum is of independent electrons on a finer mesh, with the empty bands raised by HSE06's shift. Tauc's line is fitted where α is 100,000 to 400,000 per cm. The index is at 1550 nm, from that spectrum alone. The index leaves out the defects' absorption, below the Tauc gap or under 0.25 eV in r²SCAN. A nearly gapless cell's index can be a fifth from the others'.", "check_against_measurements": {"summary": "Against measurements on chalcogenide films and glasses, this method's mean error, and its root-mean-square error in a change, were: density 3% low and 4% (32 cases, and 1 with no value); Young's modulus 14% low and 20% (32 cases); index 7% high and 11% (18 cases); dielectric constant κ 4% high and 24% (8 cases, and 2 with no value); Tauc gap 22% low and 29% (27 cases). Over amorphous materials of all sorts, they were 1% high and 2% for 50 bond lengths, and 1% high and 13% for 53 coordination numbers. Between like materials the Tauc gap did no better than predicting no change. There were too few cases to judge dielectric constant κ. No formation energy or thermal conductivity was compared.", "properties": {"density": {"bar": "met", "least_change_taken_as_resolved": "10%"}, "Young's modulus": {"bar": "missed, with an error in a change of 20%, against a bar of 13% and 44% for predicting no change", "least_change_taken_as_resolved": "22%"}, "refractive index": {"bar": "missed, with an error in a change of 11%, against a bar of 3.5% and 22% for predicting no change", "least_change_taken_as_resolved": "13%"}, "mean bond length": {"bar": "missed, with an error in a change of 2.7% among films, against a bar of 2% and 22% for predicting no change", "least_change_taken_as_resolved": "4%"}, "mean coordination number": {"bar": "missed, with an error in a change of 13% (15% among films), against a bar of 10% and 69% for predicting no change", "least_change_taken_as_resolved": "17%"}}, "failed": {"Tauc gap, between like materials": "an error in a change of 29%, against a bar of 9% and 24% for predicting no change"}}, "atoms_in_the_cell": {"As": 18, "Sb": 40, "Te": 44}, "density_g_per_cm3": 5.8, "youngs_modulus_gpa": 23.939, "mean_coordination": 2.725, "mean_bond_length_angstrom": 2.818, "formation_energy_ev_per_atom": 0.044, "bulk_modulus_gpa": 18.717, "shear_modulus_gpa": 9.301, "failures": [], "structure_from_the_learned_potential": {"cubic_cell_side_angstrom": 14.829, "positions_angstrom": {"As": [[5.119, 2.54, 14.782], [12.633, 7.081, 11.928], [13.537, 7.396, 8.443], [10.425, 13.075, 13.952], [0.865, 6.624, 5.686], [5.187, 0.503, 1.375], [14.058, 14.704, 2.349], [10.774, 4.73, 7.822], [2.805, 3.234, 0.38], [4.511, 7.66, 5.544], [9.452, 4.923, 5.766], [11.55, 7.908, 9.839], [1.375, 0.282, 13.906], [7.12, 4.304, 6.306], [10.988, 12.877, 1.481], [10.145, 14.094, 7.085], [9.664, 6.461, 9.12], [7.642, 0.095, 1.589]], "Sb": [[5.163, 7.11, 13.068], [5.957, 10.003, 9.652], [2.229, 12.022, 1.804], [8.448, 4.564, 10.643], [13.758, 9.444, 6.763], [9.628, 10.149, 8.516], [10.166, 14.159, 4.397], [6.573, 9.925, 3.153], [2.504, 0.769, 7.969], [14.102, 1.063, 10.814], [6.078, 5.356, 4.032], [5.178, 1.76, 3.819], [1.783, 0.087, 1.716], [7.795, 13.391, 14.23], [0.295, 7.954, 11.218], [12.165, 11.54, 8.035], [10.053, 11.114, 11.229], [2.171, 9.301, 0.186], [9.524, 7.111, 13.804], [1.273, 6.632, 2.986], [8.465, 2.412, 0.526], [2.289, 12.403, 10.917], [0.261, 2.81, 4.411], [4.153, 12.702, 5.479], [3.368, 9.746, 11.028], [12.646, 1.157, 7.636], [2.591, 7.597, 7.512], [9.063, 7.548, 6.096], [7.574, 14.182, 9.886], [11.447, 0.665, 13.468], [4.052, 4.518, 8.948], [13.933, 13.869, 12.994], [13.174, 7.442, 0.193], [4.966, 1.298, 12.396], [10.436, 10.274, 1.805], [1.921, 3.999, 12.578], [12.969, 5.756, 6.321], [14.499, 13.755, 4.828], [10.296, 2.564, 9.492], [12.992, 4.592, 11.041]], "Te": [[10.364, 13.842, 10.486], [7.82, 3.062, 3.327], [8.004, 10.45, 0.364], [4.895, 12.438, 2.701], [11.968, 1.58, 4.894], [6.823, 11.943, 11.523], [4.949, 4.214, 11.662], [14.366, 8.845, 2.348], [2.62, 0.284, 4.967], [2.033, 1.502, 10.872], [5.046, 2.124, 7.983], [5.879, 9.812, 6.062], [11.641, 8.078, 4.989], [8.098, 12.391, 7.531], [11.17, 1.838, 1.208], [14.5, 13.975, 8.564], [7.051, 6.219, 0.096], [11.931, 9.784, 14.092], [12.123, 12.099, 4.696], [8.862, 11.119, 4.29], [12.907, 10.983, 10.731], [10.19, 4.459, 12.846], [1.263, 11.414, 4.405], [3.365, 13.409, 13.411], [1.733, 10.207, 7.994], [2.505, 4.559, 5.335], [4.153, 13.41, 8.854], [3.692, 5.567, 1.088], [10.82, 6.413, 1.385], [4.708, 9.956, 13.698], [0.824, 5.268, 9.995], [7.215, 7.98, 11.218], [1.565, 6.82, 13.523], [13.544, 12.457, 1.028], [0.58, 10.547, 13.089], [6.334, 6.067, 8.113], [14.687, 3.121, 7.277], [3.436, 8.612, 3.355], [13.62, 4.728, 3.105], [8.648, 1.396, 7.5], [13.965, 3.373, 13.373], [7.828, 1.199, 12.403], [8.059, 7.273, 3.405], [6.471, 14.529, 5.284]]}}, "structure_relaxed_by_dft": {"cubic_cell_side_angstrom": 15.019, "positions_angstrom": {"As": [[5.083, 2.518, 14.903], [12.794, 7.203, 11.995], [13.642, 7.779, 8.586], [10.586, 13.198, 14.168], [0.823, 7.039, 5.77], [5.215, 0.455, 1.327], [14.219, 14.72, 2.349], [11.003, 4.73, 7.909], [2.687, 3.095, 0.168], [4.481, 7.703, 5.712], [9.61, 4.96, 5.856], [11.595, 8.077, 9.952], [1.368, 0.205, 14.144], [7.246, 4.396, 6.43], [11.136, 13.021, 1.516], [10.21, 14.348, 7.197], [9.865, 6.531, 9.084], [7.697, 0.184, 1.528]], "Sb": [[5.309, 7.222, 13.315], [6.107, 10.031, 9.857], [2.359, 12.073, 1.757], [8.509, 4.789, 10.713], [13.894, 9.78, 6.82], [9.774, 10.327, 8.681], [10.376, 14.325, 4.537], [6.587, 10.018, 3.38], [2.475, 0.66, 8.079], [14.359, 1.143, 11.149], [6.171, 5.395, 4.174], [5.134, 1.764, 3.726], [1.757, 14.927, 1.726], [7.957, 13.577, 14.408], [0.212, 8.287, 11.32], [12.308, 11.795, 8.215], [10.181, 11.262, 11.403], [2.128, 9.255, 0.218], [9.561, 7.192, 14.114], [1.401, 6.507, 3.012], [8.422, 2.514, 0.369], [2.347, 12.395, 11.058], [0.425, 2.891, 4.68], [4.193, 12.861, 5.531], [3.556, 9.759, 11.285], [13.015, 1.188, 7.994], [2.491, 7.909, 7.687], [9.264, 7.606, 6.194], [7.74, 14.283, 10.001], [11.604, 0.604, 13.641], [4.094, 4.526, 9.028], [14.14, 14.006, 13.252], [13.268, 7.494, 0.049], [5.172, 1.382, 12.444], [10.435, 10.444, 1.826], [2.028, 4.099, 12.657], [13.328, 6.019, 6.515], [14.648, 13.797, 4.855], [10.281, 2.711, 9.587], [13.322, 4.817, 10.936]], "Te": [[10.501, 13.974, 10.681], [7.751, 3.042, 3.379], [7.969, 10.755, 0.437], [5.006, 12.572, 2.746], [12.414, 1.372, 5.174], [6.877, 12.117, 11.658], [5.012, 4.256, 11.762], [14.73, 8.752, 2.139], [2.574, 0.162, 5.116], [2.133, 1.658, 10.962], [5.02, 2.209, 7.841], [5.952, 9.831, 6.218], [11.851, 8.1, 5.053], [8.234, 12.61, 7.605], [11.124, 1.913, 1.099], [14.787, 14.074, 8.672], [7.126, 6.263, 0.226], [12.052, 9.923, 14.336], [12.236, 12.164, 4.746], [8.903, 11.352, 4.385], [13.043, 11.111, 10.873], [10.304, 4.673, 12.913], [1.311, 11.46, 4.302], [3.374, 13.587, 13.492], [1.537, 10.509, 8.037], [2.437, 4.894, 5.623], [4.179, 13.52, 9.017], [3.561, 5.394, 1.132], [10.986, 6.585, 1.47], [4.785, 10.042, 13.849], [0.884, 5.639, 10.003], [7.369, 8.018, 11.444], [1.582, 6.985, 13.487], [13.666, 12.463, 1.05], [0.604, 10.7, 13.361], [6.364, 6.144, 8.212], [15.018, 3.149, 7.504], [3.669, 8.46, 3.307], [13.892, 4.698, 3.279], [8.686, 1.454, 7.598], [14.193, 3.351, 13.242], [8.049, 1.371, 12.545], [8.186, 7.27, 3.506], [6.416, 14.805, 5.3]]}}, "run_times": ["melt and quench on a learned NEP in LAMMPS, and an anneal on PET-MAD-S 1.6, 6 runs (98 to 102 atoms): 850 to 1,379 s each on 4 vCPUs (AMD EPYC).", "r²SCAN+rVV10 relaxation in VASP, 5 runs (98 to 102 atoms): 629 to 2,681 s each on 16 vCPUs (AMD EPYC, Intel Xeon).", "a step, with no result, 4 runs: 99 to 11,882 s each on 16 vCPUs (AMD EPYC).", "r²SCAN+rVV10 elastic constants in VASP, 5 runs (98 to 102 atoms): 1,056 to 1,646 s each on 16 vCPUs (AMD EPYC).", "HSE06 levels in VASP, 4 runs (98 to 102 atoms): 199 to 681 s each on 16 vCPUs (AMD EPYC, Intel Xeon).", "r²SCAN optical spectrum in VASP, 4 runs (98 to 102 atoms): 408 to 695 s each on 16 vCPUs (AMD EPYC, Intel Xeon)."]}